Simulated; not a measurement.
{"formula": "Ti2InN", "space_group": "P6_3/mmc", "property": "core-level shift in X-ray photoemission", "of": {"line": "N 1s", "reference": "TiN, in space group 225"}, "method": {"name": "r²SCAN without spin–orbit coupling, with a core electron lifted to the Fermi level on one atom in a supercell of 72 atoms, and the valence electrons relaxed (ΔSCF). Our own script subtracts the reference crystal's result", "program": "VASP 6.6.1", "known_error": "In our tests on 43 lines of metals it missed the measured shifts by 0.3 eV on average, and Pd's and Pt's in intermetallics were about 0.6 too high."}, "notes": ["A positive shift is a higher binding energy than the reference's. The initial-state part is from the level's depth in the ground state, and the screening part is positive where the hole is screened less well than in the reference. Satellites, vibrations and surfaces are left out.", "The level's depth is from the crystal's own cell, and the screening part from two runs of the supercell with the same settings, with the hole and without. There the hole's atom is a species of its own, and the others may have softer PAW files.", "The reference was calculated at its measured structure."], "structure": {"cell": {"a": 3.068, "c": 14.036}, "sites": [["Ti", "4f", "1/3", "2/3", 0.5797], ["In", "2c", "1/3", "2/3", 0.25], ["N", "2a", 0, 0, 0]], "relaxed_in": "r²SCAN", "starting_structure": "a calculated one from the Materials Project"}, "values": {"binding_energy_from_the_fermi_level_eV": 397.61, "binding_energy_shift_eV": 0.44, "initial_state_part_eV": 0.35, "screening_part_eV": 0.09, "counted_from": "the Fermi level", "reference_counted_from": "the Fermi level"}, "ground_state": {"method": "r²SCAN", "program": "our DFT code", "energy_above_hull_meV_per_atom": 0, "magnetic_order": "none"}, "run_times": {"this_property": ["VASP, r²SCAN ground state with its core levels, 2 runs: 46 s (2 atoms, 22×22×22 k-mesh) and 2.2 min (8 atoms, 1,024 k-points) on 16 vCPUs.", "VASP, r²SCAN ΔSCF core-level binding energy from a ground state and a core-hole run, 2 runs: 6.1 min (54 atoms, 4×4×4 k-mesh) and 18 min (72 atoms, 48 k-points) on 16 vCPUs (AMD EPYC).", "Together these used 7.2 vCPU-hours.", "Its runs, timed or not, include those on its reference."]}}